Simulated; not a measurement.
{"formula": "Cu6SnWS8", "space_group": "F-43m", "property": "point defect", "of": {"defect": "interstitial H"}, "method": {"name": "r²SCAN supercell at one k-point, searched from several starting structures in PBEsol, corrected for its size, and set against HSE06's band edges", "program": "VASP 6.6.1, with our DFT code for the band edges and the permittivity, and pydefect 0.10.1 for the correction", "known_error": "Hydrogen's levels were 0.07 eV from measured ones on average in eight semiconductors; formation energies were 0.5 eV off for Schottky and Frenkel pairs, nearly all in halides, and a like calculation of neutral oxygen vacancies was 0.8 eV off."}, "notes": ["Charges from +1 to −1 were calculated, in a supercell of 64 atoms whose images lie 10.8 Å apart. There, at one mean-value k-point, away from Γ, VASP relaxed twelve defect structures with PBEsol, and then, with r²SCAN, the best at each charge that the defect held. A relaxation stops, often at its first step in the second functional, once it is predicted to gain under 4 meV more in the first or 8 meV in the second, and that gain is counted. One that runs out of steps may have up to 50 meV left. The size correction (after Kumagai and Oba) uses a static permittivity of 8.4.", "H₂ is taken as no richer than at 1000 K and 1 bar, and all else is at 0 K. Steam and hydrogen's other gaseous compounds are counted only as solids at 0 K, so in a crystal that hydrogen reduces easily the true formation energy is higher.", "Only its likeliest places were calculated, so a lower one may have been missed. Only the nearest neighbours are listed, so longer bonds may be left out.", "The remaining notes are on the crystal's structure and ground state.", "r²SCAN puts Cu's and Ag's filled d levels too high, so such a compound's gap is typically 0.6 to 1.1 eV too narrow, and can close."], "caution": "The crystal's structure or ground state is in some doubt; see the notes after the results.", "structure": {"cell": {"a": 10.808}, "sites": [["Cu", "24f", 0.2515, 0, 0], ["Sn", "4c", 0.25, 0.25, 0.25], ["W", "4a", 0, 0, 0], ["S", "16e", 0.3803, 0.3803, 0.3803], ["S", "16e", 0.8795, 0.8795, 0.8795]], "relaxed_in": "r²SCAN", "starting_structure": "a calculated one from the Materials Cloud three-dimensional crystals database, as copied in the data set Massive Atomic Diversity"}, "values": {"host_band_gap_eV": 1.6, "stable_charges": [1, -1], "transition_levels": [{"charges": "+1/-1", "above_valence_band_eV": 1.23, "below_conduction_band_eV": 0.38}], "formation_energy_with_fermi_level_at_valence_band_top_eV": {"+1": 0.75, "0": 2.22, "-1": 3.2}, "formation_energy_with_fermi_level_in_mid_gap_eV": 1.56, "growth_for_these_energies": {"favours_the_defect": "most", "chemical_potentials_from_elements_at_0_K_eV": {"H": -0.71}, "in_equilibrium_with": ["H₂ gas at 1000 K and 1 bar"]}, "capture_of_a_carrier": {"charge_before": -1, "captures": "hole", "zero_phonon_line_eV": 0.98, "relaxation_energy_eV": 0.13, "mean_phonon_energy_meV": 13, "huang_rhys_factor": 10.1, "classical_barrier_to_nonradiative_capture_eV": 1.37, "emission_peak_if_radiative_eV": 0.85, "emission_width_at_300_K_eV": 0.2}}, "ground_state": {"method": "r²SCAN", "program": "our DFT code", "energy_above_hull_meV_per_atom": 0, "magnetic_order": "none"}, "notes_on_the_results": {"notes": ["Aligned by the mean electrostatic potential, HSE06's valence-band top lies 0.66 eV below r²SCAN's, and its conduction-band bottom 0.14 eV above r²SCAN's, whose gap is 0.80 eV with the supercell's settings. These values leave out spin–orbit coupling, which narrows the ground state's gap by 0.03 eV. Unless it is said below, a deep level stays put while those edges move, so its depth changes by that edge's shift.", "The level (+1/−1) takes more than one electron at once (negative U), and there the charge 0 lies 0.24 eV higher.", "At a charge of +1, it has 1 S at 1.38 Å. At a charge of −1, it has 1 W at 1.82 Å and 1 Sn at 2.21 Å.", "At a charge of −1 the defect can capture a hole from the valence-band top, which frees 0.98 eV. The atoms then move, by 5.7 amu^½ Å in mass-weighted distance, and give 0.13 eV to phonons, so the emission peaks at 0.85 eV. By the forces that set off that motion, the phonons' mean energy is 13 meV, and so the Huang–Rhys factor is 10. That makes the band 0.10 eV wide at half its height in the cold, and 0.20 eV at 300 K. The two states' parabolas cross 1.4 eV up, which is the classical barrier to capture without light. Any error in HSE06's gap passes into these energies. This capture is at the level (0/−1), 0.98 eV above the valence-band top and 0.62 eV below the conduction-band bottom. That isn't among the levels above, since the state at a charge of 0 misses being stable by 0.24 eV where it comes nearest. In that state, with one unpaired electron, it has 1 W at 1.78 Å and 1 Cu at 2.17 Å. Stiff modes rule the phonons' mean energy, so the Huang–Rhys factor is a lower bound. In our tests in GaN, this method's emission peaks were 0.15 to 0.9 eV too low.", "The remaining notes are on the crystal's structure and ground state.", "Learned potentials relaxed some other structures of this formula and put them higher, and DFT didn't calculate them, so one may still be lower."]}, "run_times": {"this_property": ["Our DFT code, r²SCAN single point (16 atoms, 3×3×3 k-mesh): 11 s on 4 vCPUs (AMD EPYC).", "Our DFT code, HSE06 single point (16 atoms, 4×4×4 k-mesh): 38 s on 16 vCPUs (AMD EPYC).", "Our DFT code, r²SCAN single point with band energies (16 atoms, 4×4×4 k-mesh, bands at 4 k-points): 13 s on 4 vCPUs (AMD EPYC).", "Our DFT code, r²SCAN DFPT Γ-point phonons, permittivity and Born charges with their ground state (16 atoms, 5×5×5 k-mesh, further k-points of its own for the field's response): 98 s on 16 vCPUs (AMD EPYC).", "pydefect, finite-size charge corrections, 13 runs: 2 to 3 s each on 4 vCPUs, summing to 32 s.", "Its runs, timed or not, include those on the perfect crystal, and any on an element, but not those behind its hull of competing phases."]}}